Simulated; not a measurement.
{"reaction": "Fe(Me-amd)3 + H2O → Fe(OH)(Me-amd)2 + HMe-amd", "what": "Exchange of Me-amd in tris(N,N'-dimethylacetamidinato)iron with H2O, in the gas", "ligands": {"Me-amd": "N,N'-dimethylacetamidinato", "OH": "hydroxo"}, "about": "Each species is calculated as one uncharged molecule in vacuum, in its lowest form found, whatever its form in a real solid, liquid or vapour. Molecules are chosen to fill series, and some have never been made.", "series": ["Exchange of Me-amd in M(Me-amd)3 with H2O, in the gas", "Exchange of X in FeX3 with H2O, in the gas"], "method": {"program": "The DFT code, in Gaussian basis sets, with all electrons and scalar relativity (X2C).", "structures": "Shapes, conformers and spins were searched with the learned potential OrbMol-v2. The lowest few of each spin were then relaxed in PBE0-D3(BJ), which also gave the harmonic vibrations. That used x2c-TZVPPall on C and H, and the energies' basis on other atoms.", "energies": "Single points on those structures, each with a search for lower electronic states, in x2c-TZVPPall (quadruple zeta from K on) with added diffuse functions, and with no counterpoise correction. Open shells are unrestricted, and so is a singlet where that lowers it. Each species has the spin that is lowest in ωB97M-V, which is the main method. ωB97M(2) is a double hybrid. Its second-order term can fail badly for a partly filled d shell, above all in the first row.", "thermal_terms": "An ideal gas at 1 bar, of rigid rotors with PBE0-D3(BJ)'s unscaled harmonic vibrations. The entropy of modes under about 100 cm⁻¹ is damped by Grimme's formula. Only one conformer counts, so entropies and free energies of floppy molecules are rough. All the methods share these terms, and the spin–orbit shift.", "charges_and_bond_orders": "Intrinsic charges and spin populations come from the DFT code's own form of intrinsic atomic orbitals, and bond orders are Wiberg–Mayer indices in similar orbitals.", "spin_orbit_coupling": "Only degenerate radicals' first-order lowering is counted, from their PBE0 orbitals, or for a free atom from the DFT code's built-in PBE atom."}, "check_against_measurements": "This reaction counts as unchecked, as the check had too few cases like it. On 30 measured exchange enthalpies (nearly all the mean, per ligand, of replacing all of a centre's halides, methyls or hydrides with HF or water), ωB97M-V is off by a mean of 5 kJ/mol (11%), and passes the marks that were set beforehand.", "check_of_the_search": "Of 139 random reactions that were searched again, with 2.5 times the effort and other random starts, 0 of 263 species and 2 of 32 saddles came out over 4 kJ/mol lower. The largest fall in a barrier was 41 kJ/mol (13%). The reaction enthalpies moved by a mean of 0.1 kJ/mol (0.04%). That leaves out 1 whose repeat hadn't ended.", "doubts": ["Some of these results are doubtful; see the notes after them."], "products_less_reactants": {"enthalpy_at_298_K_kJ_per_mol": {"ωB97M-V": 11.0, "PBE0-D3(BJ)": 6.1, "r²SCAN-D4": 10.7, "ωB97M(2)": 14.6}, "agreement": "The 4 values agree on its sign. They span 8 kJ/mol, or 77% of ωB97M-V's.", "its_parts_kJ_per_mol": {"ωB97M-V electronic energy": 7.4, "spin–orbit shift": 0.0, "PBE0-D3(BJ) zero-point energy": 8.7, "heating to 298 K": -5.1}, "PBE0-D3(BJ)_entropy_at_298_K_J_per_mol_K": 51, "ωB97M-V_Gibbs_energy_at_1_bar_kJ_per_mol": {"298 K": -4, "500 K": -17, "700 K": -31}, "D3(BJ)_dispersion's_part_of_PBE0's_value_kJ_per_mol": 12.5}, "barrier": {"path": "One step, in the reactant's spin, in which one molecule of the co-reactant binds to the centre, and passes a hydrogen to the leaving ligand's donor atom. No other mechanism was searched, and one may be faster. Any complex of the two reactants isn't calculated here. Where a Lewis acid meets a base such as NH3 or H2O, the barrier from their complex can be higher by 100 kJ/mol or more.", "search": "It's the lowest found in 32 tries with the learned potential OrbMol-v2, refined in PBE0-D3(BJ). Only the potential's own saddle, which lies close by, was followed downhill to both sides.", "check_against_measurements": "This kind of step is unchecked, as the check had no such case. A check on 9 measured activation energies (of β-hydride elimination from alkyls of B, Al and Ga, and of the decay of SiH4, Si2H6 and GeH4) missed its marks, as only 5 gave a saddle in PBE0. With ωB97M-V added for such saddles, 9 of the same cases give one, and ωB97M-V is off by a mean of 10 kJ/mol (6.3%), and most on Si2H6, whose saddle lies under its products. Its changes between like molecules are 83% off, and too few are clear for a verdict.", "notes": ["In enthalpy the saddle lies below the separate products, so parting those takes more than this barrier."], "from_the_separate_reactants_to_the_saddle_without_tunnelling": {"enthalpy_at_298_K_kJ_per_mol": {"ωB97M-V": 7.8, "PBE0-D3(BJ)": -2.5, "r²SCAN-D4": -2.7, "ωB97M(2)": 7.0}, "agreement": "The 4 values leave its sign open, as at least one is within 4 kJ/mol of zero. They span 11 kJ/mol, or 135% of ωB97M-V's.", "its_parts_kJ_per_mol": {"ωB97M-V electronic energy": 1.0, "spin–orbit shift": 0.0, "PBE0-D3(BJ) zero-point energy": 14.2, "heating to 298 K": -7.3}, "PBE0-D3(BJ)_entropy_at_298_K_J_per_mol_K": -164, "ωB97M-V_Gibbs_energy_at_1_bar_kJ_per_mol": {"298 K": 57, "500 K": 90, "700 K": 123}, "D3(BJ)_dispersion's_part_of_PBE0's_value_kJ_per_mol": -20.3}, "saddle_in_PBE0-D3(BJ)": {"imaginary_wavenumber_cm⁻¹": 79, "breaking": [{"bond": "O–H", "length_Å": 0.997, "order": 0.68}, {"bond": "Fe–N", "length_Å": 3.058, "order": 0.05}], "forming": [{"bond": "N–H", "length_Å": 1.702, "order": 0.17}, {"bond": "Fe–O", "length_Å": 2.911, "order": 0.06}], "moving_hydrogen's_intrinsic_charge_e": 0.36, "centre's_intrinsic_charge_e": 1.68, "atoms_Å": "Fe 0.000 0.000 0.000; C 2.468 -1.582 -1.689; N 1.219 -1.397 -1.015; C 0.378 -2.363 -0.728; C 0.587 -3.812 -1.025; N -0.707 -1.908 -0.104; C -1.712 -2.766 0.444; H 2.364 -2.127 -2.636; H 3.207 -2.116 -1.077; H 2.880 -0.601 -1.924; H 0.733 -4.361 -0.091; H 1.456 -3.974 -1.659; H -0.294 -4.234 -1.512; H -1.310 -3.491 1.164; H -2.253 -3.331 -0.327; H -2.444 -2.157 0.975; C -2.166 1.379 2.176; N -0.982 0.729 1.695; C 0.139 0.660 2.401; C 0.322 1.276 3.748; N 1.098 0.035 1.746; C 2.469 0.054 2.154; H -2.911 1.398 1.380; H -1.993 2.420 2.478; H -2.620 0.858 3.029; H -0.629 1.440 4.251; H 0.956 0.652 4.378; H 0.823 2.241 3.632; H 2.928 1.036 1.986; H 3.024 -0.677 1.566; H 2.601 -0.208 3.211; C 2.043 2.062 -3.353; N 1.153 1.656 -2.299; C -0.089 1.377 -2.547; C -0.724 1.529 -3.901; N -0.848 0.910 -1.533; C -2.264 0.721 -1.726; H 3.035 2.223 -2.929; H 2.148 1.308 -4.143; H 1.748 3.004 -3.834; H -1.601 2.176 -3.843; H -1.070 0.559 -4.268; H -0.035 1.947 -4.629; H -2.794 1.659 -1.932; H -2.500 0.020 -2.536; H -2.694 0.303 -0.814; O 1.296 2.597 0.216; H 1.345 2.293 -0.732; H 0.480 3.097 0.256"}}, "rates": {"method": "Transition-state theory for this one path, with no tunnelling or recrossing, for a free precursor molecule in 100 Pa of the co-reactant. It's capped where the step or its reverse would outrun the collisions of hard spheres 5 Å across. Where the two bind by over about 90 kJ/mol, most of the precursor can be held as their complex, and reacts more slowly than this. It's the forward rate alone, in the high-pressure limit, so a small molecule at a reactor's pressure can be far slower, and a surface far faster. The rates aren't checked against measurements, and an error of 10 kJ/mol changes one 8-fold at 300 °C. The methods share their entropies, whose error can be tenfold too, and isn't in the spread.", "200 °C": {"log10_of_the_rate_per_s": {"ωB97M-V": 0.6, "PBE0-D3(BJ)": 1.7, "r²SCAN-D4": 1.7, "ωB97M(2)": 0.7}, "spread_across_methods_in_powers_of_ten": 1.2, "in_ωB97M-V": {"set_by": "the saddle", "ΔH_kJ_per_mol": 7, "log10_of_the_prefactor_of_exp(−ΔH/RT)_per_s": 1.3}}, "300 °C": {"log10_of_the_rate_per_s": {"ωB97M-V": 0.8, "PBE0-D3(BJ)": 1.7, "r²SCAN-D4": 1.8, "ωB97M(2)": 0.9}, "spread_across_methods_in_powers_of_ten": 1.0, "in_ωB97M-V": {"set_by": "the saddle", "ΔH_kJ_per_mol": 7, "log10_of_the_prefactor_of_exp(−ΔH/RT)_per_s": 1.4}}, "400 °C": {"log10_of_the_rate_per_s": {"ωB97M-V": 1.0, "PBE0-D3(BJ)": 1.8, "r²SCAN-D4": 1.8, "ωB97M(2)": 1.0}, "spread_across_methods_in_powers_of_ten": 0.8, "in_ωB97M-V": {"set_by": "the saddle", "ΔH_kJ_per_mol": 7, "log10_of_the_prefactor_of_exp(−ΔH/RT)_per_s": 1.5}}}, "species": [{"species": "Fe(Me-amd)3", "name": "tris(N,N'-dimethylacetamidinato)iron", "formula": "C12H27FeN6", "spin": "sextet", "⟨S²⟩_in_ωB97M-V": 8.757, "spins_tried": ["doublet", "quartet", "sextet"], "electronic_energies_of_other_low_spins_over_this_one_kJ_per_mol": {"doublet": {"ωB97M-V": 0.7, "PBE0-D3(BJ)": 21.4, "r²SCAN-D4": -9.9, "ωB97M(2)": -67.1}, "quartet": {"ωB97M-V": 37.0, "PBE0-D3(BJ)": 47.0, "r²SCAN-D4": 35.9, "ωB97M(2)": 12.0}}, "starts_relaxed": {"by the learned potential": 102, "by DFT, until clearly higher": 3}, "in_PBE0-D3(BJ)": {"bonds_to_the_centre": [{"ligand": "Me-amd", "count": 3, "binds": "by 2 of its 2 possible donor atoms", "distances_Å": {"Fe–N": [2.086, 2.092]}, "sum_of_those_bonds'_orders": 0.67, "ligand's_intrinsic_charge_e": -0.57}], "angles_degrees": {"N–Fe–N": [63, 100, 102, 154]}, "centre's_charge_e": {"intrinsic": 1.72, "Bader": 1.81}, "centre's_intrinsic_spin_population": 4.2, "dipole_moment_D": 0.04, "highest_filled_level_eV": -5.18, "orbital_gap_eV": 3.88, "zero_point_energy_kJ_per_mol": 1026.5, "entropy_at_298_K_J_per_mol_K": 764, "strongest_harmonic_infrared_bands_[cm⁻¹,km/mol]": [[1261, 378], [1567, 259], [1594, 219], [1607, 849], [2976, 808]], "atoms_Å": "Fe 0.000 0.000 0.000; C 1.980 -2.101 -1.705; N 0.921 -1.680 -0.841; C 0.065 -2.502 -0.265; C 0.083 -3.991 -0.397; N -0.831 -1.857 0.462; C -1.850 -2.523 1.211; H 1.625 -2.662 -2.580; H 2.730 -2.722 -1.196; H 2.495 -1.217 -2.081; H 0.192 -4.452 0.587; H 0.893 -4.336 -1.036; H -0.866 -4.343 -0.810; H -1.447 -3.217 1.961; H -2.545 -3.095 0.579; H -2.439 -1.778 1.747; C -1.906 1.870 2.023; N -0.760 1.138 1.579; C 0.360 1.027 2.269; C 0.596 1.617 3.622; N 1.271 0.319 1.626; C 2.559 0.029 2.172; H -2.662 1.841 1.238; H -1.690 2.928 2.223; H -2.363 1.449 2.929; H -0.261 2.184 3.977; H 0.814 0.824 4.342; H 1.468 2.274 3.598; H 3.165 0.929 2.347; H 3.108 -0.599 1.470; H 2.508 -0.518 3.124; C 1.825 2.333 -1.571; N 0.712 1.477 -1.300; C -0.402 1.465 -2.007; C -0.664 2.312 -3.211; N -1.282 0.601 -1.531; C -2.555 0.374 -2.140; H 2.584 2.170 -0.805; H 2.297 2.131 -2.543; H 1.565 3.399 -1.544; H -1.564 2.912 -3.059; H -0.847 1.677 -4.081; H 0.168 2.976 -3.432; H -3.198 1.265 -2.139; H -2.477 0.031 -3.181; H -3.079 -0.404 -1.584"}}, {"species": "H2O", "name": "water", "formula": "H2O", "smiles": "O", "spin": "singlet"}, {"species": "Fe(OH)(Me-amd)2", "name": "bis(N,N'-dimethylacetamidinato)(hydroxo)iron", "formula": "C8H19FeN4O", "spin": "sextet", "⟨S²⟩_in_ωB97M-V": 8.758, "spins_tried": ["doublet", "quartet", "sextet"], "electronic_energies_of_other_low_spins_over_this_one_kJ_per_mol": {"quartet": {"ωB97M-V": 30.0, "PBE0-D3(BJ)": 41.9, "r²SCAN-D4": 20.1, "ωB97M(2)": 1.6}}, "starts_relaxed": {"by the learned potential": 74, "by DFT, until clearly higher": 4}, "in_PBE0-D3(BJ)": {"bonds_to_the_centre": [{"ligand": "OH", "count": 1, "distances_Å": {"Fe–O": 1.823}, "bond_order": 0.67, "relaxed_force_constant_N_per_m": 304, "ligand's_intrinsic_charge_e": -0.61}, {"ligand": "Me-amd", "count": 1, "binds": "by 2 of its 2 possible donor atoms", "distances_Å": {"Fe–N": [2.039, 2.088]}, "sum_of_those_bonds'_orders": 0.71, "ligand's_intrinsic_charge_e": -0.55}, {"ligand": "Me-amd", "count": 1, "binds": "by 2 of its 2 possible donor atoms", "distances_Å": {"Fe–N": [2.033, 2.122]}, "sum_of_those_bonds'_orders": 0.68, "ligand's_intrinsic_charge_e": -0.56}], "angles_degrees": {"N–Fe–N": [64, 100, 102, 119, 151], "N–Fe–O": [105, 120, 121]}, "centre's_charge_e": {"intrinsic": 1.72, "Bader": 1.8}, "centre's_intrinsic_spin_population": 4.18, "dipole_moment_D": 3.48, "highest_filled_level_eV": -5.58, "orbital_gap_eV": 3.85, "zero_point_energy_kJ_per_mol": 719.2, "entropy_at_298_K_J_per_mol_K": 643, "strongest_harmonic_infrared_bands_[cm⁻¹,km/mol]": [[1268, 206], [1437, 194], [1560, 223], [1611, 656], [2987, 461]], "atoms_Å": "Fe 0.000 0.000 0.000; O 1.405 -0.548 -1.025; H 2.291 -0.336 -0.732; C -2.329 -1.941 -1.453; N -1.685 -0.753 -0.976; C -2.118 0.467 -1.218; C -3.358 0.807 -1.978; N -1.318 1.390 -0.700; C -1.560 2.795 -0.819; H -2.421 -1.966 -2.546; H -3.332 -2.081 -1.028; H -1.732 -2.805 -1.165; H -3.856 -0.080 -2.362; H -4.053 1.347 -1.330; H -3.118 1.469 -2.812; H -0.822 3.333 -0.224; H -2.551 3.088 -0.449; H -1.473 3.157 -1.852; C 1.580 2.309 1.940; N 0.882 1.111 1.577; C 0.402 0.254 2.454; C 0.537 0.371 3.937; N -0.247 -0.748 1.874; C -0.888 -1.797 2.606; H 2.494 2.115 2.515; H 0.963 3.006 2.521; H 1.883 2.829 1.030; H -0.449 0.499 4.390; H 0.961 -0.546 4.349; H 1.163 1.212 4.225; H -1.609 -1.424 3.344; H -0.175 -2.443 3.136; H -1.439 -2.428 1.908"}}, {"species": "HMe-amd", "name": "N,N'-dimethylacetamidine", "formula": "C4H10N2", "smiles": "CN=C(C)NC", "spin": "singlet"}], "notes_on_the_results": {"doubts": ["The methods disagree on the spin of Fe(Me-amd)3: the doublet is lower in r²SCAN-D4 and ωB97M(2). Every value is for the sextet."]}, "run_times": ["search over shapes, conformers and spins, with the learned potential OrbMol-v2, 4 runs (3 to 46 atoms): 13 to 1,721 s each on 4 vCPUs (AMD EPYC, Intel Xeon).", "PBE0-D3(BJ) relaxations and vibrations, in the DFT code, 2 runs (33 to 46 atoms): 3,122 to 34,672 s each on 16 vCPUs (AMD EPYC, Intel Xeon).", "single points in four functionals, with PBE0's charges and bond orders, in the DFT code, 5 runs (33 to 46 atoms): 462 to 1,896 s each on 16 vCPUs (AMD EPYC, Intel Xeon).", "PBE0-D3(BJ) relaxations and vibrations, in the DFT code, 2 runs (3 to 16 atoms): 7 to 44 s each on 4 vCPUs (AMD EPYC).", "single points in four functionals, with PBE0's charges and bond orders, in the DFT code, 2 runs (3 to 16 atoms): 13 to 51 s each on 4 vCPUs (AMD EPYC).", "search for the saddle point, with the learned potential OrbMol-v2 (49 atoms): 3,395 s on 4 vCPUs (AMD EPYC).", "PBE0-D3(BJ) saddle search and vibrations, in the DFT code (49 atoms): 759 s on 32 vCPUs (AMD EPYC).", "single points in four functionals, with PBE0's charges and bond orders, in the DFT code (49 atoms): 931 s on 32 vCPUs (AMD EPYC)."]}